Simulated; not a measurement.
{"formula": "Ti6AuGa5", "space_group": "Immm", "property": "magnetic ground state among collinear orders", "method": {"name": "r²SCAN", "program": "dft", "known_error": "On metals with no moment on V to Ni or in an f shell in our tests, it told rightly whether a magnet has a net moment or is an antiferromagnet in 4 of 7, gave moments to 7 of 18 that have no magnetic order, and made weak magnets' moments several times too large. Its competing phases and elements may have used any of our builds. Put on one zero, their energies agreed within 0.13 meV per atom in nine of ten, but about one magnetic run in fifty ended in another state."}, "notes": ["The moments are spins alone, and a site's is that within a sphere whose radius is about 0.4 of its atom's shortest bond.", "A label such as Ti1 counts that element's sites, in the structure's order.", "The values with spin–orbit coupling rest on a further run, with no atom moved and the spins started along c. All the others leave it out.", "r²SCAN can give a metal moments that are too large, or that the real one lacks, and can choose the wrong order."], "caution": "Some of these results are doubtful; see the notes after them.", "structure": {"cell": {"a": 3.949, "b": 8.028, "c": 11.908}, "sites": [["Ti", "4g", 0, 0.2615, 0], ["Ti", "8l", 0, 0.243, 0.3319], ["Au", "2b", 0, 0.5, 0.5], ["Ga", "2c", 0.5, 0.5, 0], ["Ga", "4i", 0, 0, 0.1609], ["Ga", "4j", 0.5, 0, 0.3287]], "relaxed_in": "r²SCAN", "starting_structure": "a calculated one from the Open Quantum Materials Database"}, "values": {"magnetic_order": "antiferromagnetic", "kind_of_order_is_decided_in_this_method": false, "net_moment_μB_per_formula_unit": 0.0, "site_moments_μB": {"Ti1": [0.75, -0.75], "Ti2": [0.42, -0.42]}, "with_spin_orbit": {"sizes_of_spin_moments_μB": {"Ti": {"from": 0.42, "to": 0.75}}}, "without_it_on_the_same_k_points": {"sizes_of_spin_moments_μB": {"Ti": {"from": 0.43, "to": 0.75}}}, "list_of_orders": [{"order": "spins opposed in half of the Ti2–Ti2 pairs at 2.77 Å, half of the Ti1–Ti2 pairs at 2.83 Å, none of the Ti1–Ti1 pairs at 3.79 Å and none of the Ti2–Ti2 pairs at 3.87 Å", "energy_meV_per_magnetic_atom": -5.5}, {"order": "the ground state's order (spins opposed in half of the Ti2–Ti2 pairs at 2.77 Å, half of the Ti1–Ti2 pairs at 2.83 Å, all of the Ti1–Ti1 pairs at 3.79 Å and all of the Ti2–Ti2 pairs at 3.87 Å)", "energy_meV_per_magnetic_atom": -4.6}, {"order": "spins opposed in half of the Ti2–Ti2 pairs at 2.77 Å, 1/4 of the Ti1–Ti2 pairs at 2.83 Å, all of the Ti1–Ti1 pairs at 3.79 Å and half of the Ti2–Ti2 pairs at 3.87 Å", "energy_meV_per_magnetic_atom": -3.7}, {"order": "spins opposed in all of the Ti2–Ti2 pairs at 2.77 Å, half of the Ti1–Ti2 pairs at 2.83 Å, none of the Ti1–Ti1 pairs at 3.79 Å and none of the Ti2–Ti2 pairs at 3.87 Å (0.4 μB on Ti)", "energy_meV_per_magnetic_atom": -2.0}, {"order": "spins opposed in none of the Ti2–Ti2 pairs at 2.77 Å, all of the Ti1–Ti2 pairs at 2.83 Å, none of the Ti1–Ti1 pairs at 3.79 Å and none of the Ti2–Ti2 pairs at 3.87 Å (0.4 μB on Ti)", "energy_meV_per_magnetic_atom": 0}]}, "ground_state": {"method": "r²SCAN", "program": "dft", "energy_above_hull_meV_per_atom": 0}, "notes_on_the_results": {"notes": ["By their coarse meshes of k-points, the list's energies can be several meV off.", "The magnetic order is undecided, since the lowest states are too close to rank with confidence. One of them has a net moment of 1.6 μB per formula unit, and the values are for another. Spins are opposed in half of the Ti2–Ti2 pairs at 2.78 Å and in half of the Ti1–Ti2 pairs at 2.81 Å.", "This is the lowest state found from 29 collinear starts. The list's distances and energies, per Ti, are from rougher runs with fewer k-points, on the structure relaxed from parallel spins. With the two compared states relaxed and with the full k-points, this state lies 5.4 meV per Ti below parallel spins. The order that is lowest in the list has no final run to set against this one, so the pattern of the opposed spins is in doubt. The list leaves out further states, from −2.1 up.", "In its magnetic order, a distortion strains the crystal by up to 0.5%, which is averaged out in the structure that is given."]}}